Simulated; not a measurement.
{"title": "Selective deposition: Ru(tmm)(CO)₃ [tricarbonyl(trimethylenemethane)ruthenium] on a layer of the inhibitor SiMe₃(NMe₂) [(dimethylamino)trimethylsilane] on bare amorphous Al₂O₃", "layer": {"each_molecule_binds_by": "SiMe₃(NMe₂) → SiC₄H₁₂N* + CH₃*", "molecules_in_the_full_cell": 1, "molecules_per_nm2": 0.9, "note": "The layer is taken as given here, whether or not it would form and last at a process's temperature."}, "notation": "A star marks what is bound to the surface, and an inhibitor's group is written as its formula in square brackets.", "series": [{"series": "Selective deposition: Ru(tmm)(CO)₃ [tricarbonyl(trimethylenemethane)ruthenium] on a layer of SiMe₃(NMe₂) [(dimethylamino)trimethylsilane] on each surface", "what_changes": "the surface"}, {"series": "Selective deposition: each precursor on a layer of SiMe₃(NMe₂) [(dimethylamino)trimethylsilane] on bare amorphous Al₂O₃", "what_changes": "the precursor"}, {"series": "Selective deposition: Ru(tmm)(CO)₃ [tricarbonyl(trimethylenemethane)ruthenium] on a layer of each inhibitor on bare amorphous Al₂O₃", "what_changes": "the inhibitor"}], "method": {"slab": "The slab was cut from a glass that the learned potential PET-MAD-S 1.6 quenched from the melt, and that r²SCAN+rVV10 relaxed to zero stress. Its lower part is held, and carries three split water molecules. That potential placed the water, and annealed the slab, and r²SCAN+rVV10 then chose among several forms. Learned potentials proposed the layer's packing. For this record DFT relaxed all but the 52 held atoms of the slab's 121 (Al₃₆SiC₅H₂₁NO₅₇), in a periodic cell of 10.36 by 10.70 Å at 90° (1.11 nm²) that is 27.5 Å high.", "dft": "Plane-wave PAW DFT, with a cutoff of 540 eV (around which the plane waves fade out), the Γ point alone, Gaussian smearing of 0.01 eV and a dipole correction. Each gas is one molecule in a box, at the same cutoff. Structures were converged on r²SCAN+rVV10's own forces, to 0.05 eV/Å, or at worst 0.1, unless a doubt says otherwise, by our optimiser, in which a learned potential only chooses the next point. Each energy is then a single point with a search for lower electronic states, magnetic ones included. The values in HSE06-D3(BJ), optB88-vdW, rev-vdW-DF2 and ωB97M-V are such single points on r²SCAN+rVV10's structures, and not those methods' own minima or saddles.", "search": "The structures were proposed by the potential PET-MAD (PET-MAD-S 1.6, learned from r²SCAN without spin), with D3(BJ) added. For binding, the whole precursor was dropped on the layer from up to 32 starts, and the lowest were briefly annealed with the layer. A reaction's own start counts as bound too, unless the potential's way in to it has a hump that would hinder it. A lower start behind such a hump is noted, or listed as a reaction if it binds by over 1.8 eV. Each search's energies count from the lowest, in DFT, of a few forms of the layer alone, among them any lower one that it had itself made. These reactions were searched, unless a note says otherwise: the sort that is fastest on the clean face and up to two others, at the roomiest places that the layer leaves, and the likeliest of a few sorts of attack on the inhibitor. For each, the precursor was lowered into the layer from up to 32 starts, held with its bonds half made, and annealed. The lowest structures were climbed to saddles, or scanned along those bonds. Where the top was low, the precursor was also drawn back out by stages, to look for a higher point on its way in. DFT then converged the best path's top and its products, but didn't follow the path between them. A saddle has a negative curvature in DFT along the reacting bonds, and may have soft unstable motions besides. Where none was reached, the top is a structure that springs held, without the springs' energy, which can lie above or below the true saddle. Where the way in has a top too, the values are for the one whose free energy at 500 K is estimated to be higher, and each rate takes whichever is higher by its own method and temperature. A second learned potential also annealed some of the best structures, and its structure is used where DFT found that clearly lower. Where that had lowered a saddle much, its products were also relaxed from there, and are given if they're clearly lower. A lower pose or path, or another reaction altogether, may exist.", "states": "All of these are r²SCAN+rVV10's, unless a key names another method. An atom's number is its place in the cell, and a bonded neighbour is any atom within about 1.3 times the sum of the covalent radii, which at a saddle can be a mere contact. Energies count from the surface before the step, with any arriving gas far away. A slab's gap and edges are those of the whole thin slab at its k-points, surface states and underside included, so they aren't the material's own. The dipole is the whole cell's, and is positive where its positive end is on top. The room above a site is the mean distance to the inhibitors' nearest heavy atom from points 1.5, 3 and 4.5 Å above it, each counted up to 6 Å. Positions are those of the precursor and the atoms that hold it, with the vacuum along +z.", "rates": "Rates are by transition-state theory, from each named method's energies on r²SCAN+rVV10's structures, with a value for each temperature. The spread is the range of the methods' logarithms. rev-vdW-DF2 and optB88-vdW are close kin, so their agreement shows little. Gases are ideal, with their translation, rigid rotation, symmetry number and spin. Calculated vibrations are r²SCAN+rVV10's harmonic ones, of the whole molecule and of the surface's light atoms that it engages. A small imaginary one counts as real, and any under 50 cm⁻¹ is raised to that. Estimated vibrations come from a rule of ours, which turns a gas's rigid motions into soft vibrations and is fitted to calculated ones, so their prefactors are only typical ones. On 919 calculated states, most of them outside that fit, it misses the free energy's thermal part by 12% on average (about 13-fold in a rate at 280 °C), and by far more with bulky ligands, so it's shifted to match a like calculated state where there is one. For a bulky precursor that is bonded or reacting on an insulator's layer, that shift instead comes from fits of ours to how tightly its structure is held, made on about 4,000 calculated states. With each face left out in turn, they miss those states' thermal part by 5% on average (about threefold in a rate at 250 °C). They're less sure in the most crowded states, and at a top that is no saddle. Every site is taken to cover 0.2 nm², to match the calculated one, to ignore its neighbours and to trap each molecule that strikes it while it's empty. Desorption follows from that by detailed balance. “At once” marks a constant over kT/h, about 10¹³ s⁻¹, where this theory fails and no spread is given. A reaction's rate is how fast an unreacted site is converted for good, if that were its only reaction. A product can fall back until its by-product leaves, or until a further step uses it up, which is assumed to take a second. Only the time that a site spends unreacted is counted, so a rate can exceed that step's. The rate includes the wait for a molecule, so it can't exceed the collisions, and methods that all reach that limit may still differ on the barrier. Tunnelling, other conformers and a weakly bound molecule's free gliding are left out, so the spread isn't the whole error. These are single steps on an ideal face, and not rates of growth."}, "known_errors": ["This method's transition states missed our check against measurements: r²SCAN+rVV10 put 18 of 19, mostly of small molecules on silicon and metals, lower against the gas than experiments do, and was off by 0.38 eV on average (76% of their mean size, or 3.7 decades in a rate at 250 °C), and rev-vdW-DF2 by 0.30 eV (59%). A second check judged r²SCAN+rVV10's mean errors by pass marks that we fixed beforehand. Its measurements are mostly of small molecules, and its desorptions mostly of weakly bound ones, near 200 K. The 55 free-energy barriers to desorption from metals were 22% off, mostly too high, which passes, but is no better than guessing one value for all (rev-vdW-DF2 was 30% off, mostly too low, and misses). Without Au and Ag r²SCAN+rVV10's error is 32%, which would miss. The 31 on bare oxides and graphite were 18% off, which passes (rev-vdW-DF2 was 29% off, and misses). The 20 prefactors of desorption were 1.5 decades off, mostly too high, which only just passes, but is no better than guessing one value for all. The 16 free-energy barriers to a first reaction on metals were 26% off, mostly too low, which misses (rev-vdW-DF2 was 26% off, mostly too low, and misses). The 14 free-energy barriers to a layer's decomposition on metals were 51% off, mostly too high, which misses, and is no better than guessing one value for all (rev-vdW-DF2 was 50% off, and misses). The worst was four times too high, in a perfect layer that left its fragments no free site, and 3 more layers gave no value. The 10 chances that a precursor reacts at a collision were 4.2 decades off, too high in 8, which misses, and is no better than guessing one value for all (rev-vdW-DF2 was 4.0 decades off, too high in 8, and misses). About half of those references are our estimates from the dose that saturates a face, whereas the calculation is for its best site. The 12 chances that H₂ or CH₄ reacts at a collision with a metal were 1.6 decades off, too high in 12, which passes (rev-vdW-DF2 was 1.0 decades off, too high in 10, and passes). The 43 full layers' densities were 27% off, which misses. On metals the outcome was right for 42 of 43 molecules that react on heating, and 18 of 27 that leave whole, which misses. Another 5 of its slowest cases hadn't ended. No rate was checked for a precursor of Mo, Ru or Hf, on a native oxide, or for any precursor on a layer.", "The layer is one packing in a small periodic cell, on an ideal slab, and a missing molecule repeats in every cell. A real layer has a range of gaps, and boundaries and dirt, and can spread aside to make room. A co-reactant can also change it, as by hydrolysing a silane's remaining ligands. So these numbers don't say whether a real film grows. No barrier in a layer has been checked against a measurement.", "Forty cases on layers were searched again, from another seed and with twice the effort. In r²SCAN+rVV10, 76 bound states moved by 0.06 eV on average (5% of the binding), and three were lower by 0.2 to 0.9 eV. 126 reactions' tops moved by 0.15 eV (13% of their mean distance from the gas's level): 12 were lower by 0.2 to 1.3 eV, and 14 higher by 0.2 to 1.0. So the fastest rate at 250 °C moved over a hundredfold on 17 of 75 faces. Both searches share their potentials and their rules for sites, and can miss the same path.", "Outside the rates, energies are electronic ones, extrapolated to no smearing, with no zero-point, thermal or entropy terms and no spin–orbit coupling. They hold for this slab and coverage, and the slab's size wasn't varied for this case.", "These are calculated steps on ideal slabs, and no forecast of whether or where a film grows, even where the methods agree. A rule that we built on such steps called 22 of 50 published cases of selective deposition rightly (44%), where always saying “no selectivity” gets 25."], "doubts": ["This is one patch of 1.1 nm² of one glass, whose sites differ from each other and from other patches'."], "on_the_full_layer": {"the_layer_alone": {"room_above_the_roomiest_site_Å": 4.4, "gap_eV": {"r²SCAN+rVV10": 4.24, "HSE06-D3(BJ)": 5.04}, "band_edges_from_the_vacuum_eV": {"r²SCAN+rVV10": {"highest_filled": -5.12, "lowest_empty": -0.87}, "HSE06-D3(BJ)": {"highest_filled": -5.74, "lowest_empty": -0.7}}, "dipole_e_Å": 0.59}, "binding": {"value": {"quantity": "adsorption energy of the whole precursor, which is negative where it binds", "eV": {"r²SCAN+rVV10": -0.89, "HSE06-D3(BJ)": -1.01, "optB88-vdW": -1.1, "rev-vdW-DF2": -0.8, "ωB97M-V": -0.96}, "agreement": "The slab's 5 methods with dispersion agree on the sign, and span 0.30 eV, or 34% of r²SCAN+rVV10's value."}, "held_by": "no bond or hydrogen bond, going by distances", "shortest_distances_Å": {"its H to the face's Al": 2.85}, "height_of_its_Ru_above_the_undisturbed_layer's_highest_heavy_atom_Å": 0.4, "bader_charge_of_the_bound_molecule_e": -0.02}, "reactions": [{"sort": "loss of its CO to the gas", "equation": "Ru(tmm)(CO)₃ → Ru(tmm)(CO)₂* + CO"}], "not_searched": ["The layer leaves no site for a reaction in which its C bonds to the face's O.", "No attack on the inhibitor was searched, since none of the usual sorts suits it and this precursor."], "rates": {"celsius": [150, 250, 350], "gas_pressure_Pa": 10, "log10_collisions_with_a_site_per_second": [4.2, 4.2, 4.1], "the_whole_molecule": {"vibrations": "estimated", "entropy_of_adsorption_J_per_mol_K_at_250_C_and_1_bar": -184, "desorption": {"log10_prefactor_per_second_at_250_C": 17.6, "arrhenius_activation_energy_eV_at_250_C": {"r²SCAN+rVV10": 0.78, "rev-vdW-DF2": 0.68, "optB88-vdW": 0.98, "HSE06-D3(BJ)": 0.9, "ωB97M-V": 0.85}, "log10_rate_constant_per_second": {"r²SCAN+rVV10": [8.3, 10.1, 11.3], "rev-vdW-DF2": [9.4, 11.0, 12.0], "optB88-vdW": [5.8, 8.1, 9.6], "HSE06-D3(BJ)": [6.8, 8.9, 10.3], "ωB97M-V": [7.5, 9.4, 10.7], "spread": [3.6, 2.9, 2.4]}}, "log10_share_of_sites_taken_if_it_did_not_react": {"r²SCAN+rVV10": [-4.1, -5.9, -7.1], "rev-vdW-DF2": [-5.2, -6.8, -7.9], "optB88-vdW": [-1.6, -3.9, -5.4], "HSE06-D3(BJ)": [-2.6, -4.7, -6.1], "ωB97M-V": [-3.2, -5.2, -6.6], "spread": [3.6, 2.9, 2.5]}}, "reactions": [{"equation": "Ru(tmm)(CO)₃ → Ru(tmm)(CO)₂* + CO"}]}}, "run_times": ["annealing of the layer with the learned potential PET-MAD and D3(BJ) (121 atoms): 426 s on 16 vCPUs (AMD EPYC).", "search for the precursor's poses on the layer with the learned potential PET-MAD and D3(BJ) (138 atoms): 959 s on 16 vCPUs (AMD EPYC).", "search for the precursor's reaction in the layer with the learned potential PET-MAD and D3(BJ) (138 atoms): 2,627 s on 16 vCPUs (AMD EPYC).", "r²SCAN+rVV10 relaxation of a molecule in the DFT code, with the learned potential PET-MAD choosing the steps, 2 runs (2 to 17 atoms): 14 to 42 s each on 8 vCPUs (AMD EPYC).", "r²SCAN+rVV10 single point of a molecule in the DFT code, with a search for lower electronic states, 2 runs (2 to 17 atoms): 18 to 45 s each on 8 vCPUs (AMD EPYC).", "r²SCAN+rVV10 relaxation, with the learned potential PET-MAD choosing the steps, 9 runs (121 to 138 atoms): 18 to 99 s each on 16 vCPUs (AMD EPYC, Intel Xeon).", "anneals by molecular dynamics, and relaxations with a learned potential, and not DFT, 2 runs (138 atoms): 130 to 187 s each on one shared H100.", "r²SCAN+rVV10 single point, with a search for lower electronic states, 6 runs (121 to 138 atoms): 44 to 204 s each on 16 vCPUs (AMD EPYC, Intel Xeon).", "r²SCAN+rVV10 search for a saddle in the DFT code, with the learned potential PET-MAD choosing the steps, 2 runs (138 atoms): 305 to 892 s each on 16 vCPUs (AMD EPYC, Intel Xeon).", "rev-vdW-DF2 single point, with a search for lower electronic states, 2 runs (121 to 136 atoms): 55 to 106 s each on 16 vCPUs (AMD EPYC, Intel Xeon).", "optB88-vdW single point, with a search for lower electronic states, 2 runs (121 to 136 atoms): 40 to 43 s each on 16 vCPUs (AMD EPYC).", "HSE06-D3(BJ) single point, with a search for lower electronic states, 2 runs (121 to 136 atoms): 240 to 254 s each on 16 vCPUs (AMD EPYC).", "ωB97M-V single point, with a search for lower electronic states, 2 runs (121 to 136 atoms): 438 to 691 s each on 16 vCPUs (AMD EPYC, Intel Xeon).", "rev-vdW-DF2 single point of a molecule in the DFT code, with a search for lower electronic states, 2 runs (2 to 17 atoms): 12 to 36 s each on 8 vCPUs (AMD EPYC).", "optB88-vdW single point of a molecule in the DFT code, with a search for lower electronic states, 2 runs (2 to 17 atoms): 10 to 38 s each on 8 vCPUs (AMD EPYC).", "HSE06-D3(BJ) single point of a molecule in the DFT code, with a search for lower electronic states (17 atoms): 16 s on one H200.", "ωB97M-V single point of a molecule in the DFT code, with a search for lower electronic states (17 atoms): 24 s on one H200.", "HSE06-D3(BJ) single point of a molecule in the DFT code, with a search for lower electronic states (2 atoms): 11 s on 8 vCPUs (AMD EPYC).", "ωB97M-V single point of a molecule in the DFT code, with a search for lower electronic states (2 atoms): 28 s on 8 vCPUs (AMD EPYC).", "rev-vdW-DF2 single points on 4 structures in the DFT code, with a search for lower electronic states (138 atoms): 393 s on 16 vCPUs (Intel Xeon).", "optB88-vdW single points on 4 structures in the DFT code, with a search for lower electronic states (138 atoms): 511 s on 16 vCPUs (Intel Xeon).", "HSE06-D3(BJ) single points on 4 structures in the DFT code, with a search for lower electronic states (138 atoms): 1,208 s on 16 vCPUs (Intel Xeon).", "ωB97M-V single points on 4 structures in the DFT code, with a search for lower electronic states (138 atoms): 2,097 s on 16 vCPUs (AMD EPYC).", "r²SCAN+rVV10 force constants by finite differences in the DFT code, 2 runs (138 atoms): 688 to 1,327 s each on 16 vCPUs (Intel Xeon).", "r²SCAN+rVV10 force constants by finite differences in the DFT code (17 atoms): 810 s on 8 vCPUs (AMD EPYC)."]}